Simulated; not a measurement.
{"formula": "AgCuInF6", "space_group": "C2/c", "property": "surface energy and band edges", "of": {"face": "(1 1 -1)", "termination": "half a plane of AgF2, with Cu at 0.32 Å beneath it as cut"}, "method": {"name": "r²SCAN on a slab", "program": "dft"}, "notes": ["The cut leaves half of one plane on each side, and a face that ends in a whole plane can have very different values.", "The cut breaks 8.3 Ag–F (2.34 to 2.53 Å) and 6.6 Cu–F (1.94 to 2.27 Å) bonds per nm², for the two new faces together.", "The slab is bare and stoichiometric. A learned potential (PET-OMat) chose its cut and starting positions, from which r²SCAN relaxed it.", "The remaining notes are on the crystal's structure and ground state.", "r²SCAN can choose the wrong magnetic order, or give one to a crystal that really has none."], "caution": "Some of these results are doubtful; see the notes after them.", "structure": {"cell": {"a": 5.674, "b": 9.243, "c": 10.074, "beta": 91.24}, "sites": [["Ag", "4a", 0, 0, 0], ["Cu", "4e", 0, 0.3323, 0.25], ["In", "4e", 0, 0.6704, 0.25], ["F", "8f", 0.1309, 0.4891, 0.3553], ["F", "8f", 0.1669, 0.1817, 0.8705], ["F", "8f", 0.1756, 0.1869, 0.3488]], "relaxed_in": "r²SCAN", "starting_structure": "a calculated one from the Alexandria database", "slab": {"atoms": 108, "thickness_A": 13.2, "surface_cell": {"a": 10.85, "b": 11.45, "gamma": 104.4}}}, "values": {"surface_energy_J_per_m2": null, "ionisation_energy_eV": null, "electron_affinity_eV": null}, "ground_state": {"method": "r²SCAN", "program": "dft", "energy_above_hull_meV_per_atom": 49, "magnetic_order": "antiferromagnetic", "kind_of_order_is_decided_in_this_method": false}, "notes_on_the_results": {"notes": ["More than 3.5 Å below the face, neighbouring atoms move 0.9 Å against each other as the slab relaxes, so it may no longer be a piece of this crystal. So its figures are unreliable, and none is given as a value.", "The remaining notes are on the crystal's structure and ground state.", "The crystal's relaxation began in space group P-31c with 18 atoms in the primitive cell, and didn't keep that symmetry.", "The magnetic order is undecided, since the lowest states are too close to rank with confidence.", "The gap depends on the order: in r²SCAN and on the same k-points, another state, with a net moment of 1.0 μB per formula unit, has a gap that is 0.08 eV narrower.", "Against the structure on which the magnetic orders were first compared, the lowest one's relaxation strains the crystal by up to 3.9% and shifts atoms by up to 0.16 Å.", "Without a U, the gap in r²SCAN of a compound with moments on an open d shell can be several times too narrow."], "on_the_method": {"known_error": "None applies, since it gives no value."}}, "run_times": {"this_property": ["The learned potential PET-OMat, first guess at the structure, which DFT may not use (36 atoms): 10 s on 4 vCPUs (AMD EPYC).", "The learned potential PET-OMat, screening and relaxations of candidate slabs, 6 runs: from 9 s (at most 96 atoms) to 14 min (at most 193 atoms, 11 faces) on 16 vCPUs (AMD EPYC), summing to 27 min.", "r²SCAN relaxation in a fixed cell, 5 runs (spin-polarised, cell with vacuum): from 2.0 min (72 atoms, 12 k-points, 5 steps) to 12 min (108 atoms, 6 k-points, 12 steps) on 16 vCPUs (AMD EPYC), summing to 35 min.", "r²SCAN relaxation in a fixed cell, 2 runs (180 atoms, spin-polarised, cell with vacuum, 5 steps): 9.1 min (9 k-points) and 16 min (16 k-points) on 32 vCPUs.", "r²SCAN single point, 11 runs (spin-polarised): from 43 s (72 atoms, 6 k-points, cell with vacuum) to 5.7 min (36 atoms, 420 k-points) on 16 vCPUs (AMD EPYC), summing to 28 min.", "r²SCAN single point (180 atoms, 30 k-points, spin-polarised, cell with vacuum): 21 min on 32 vCPUs (Intel Xeon).", "r²SCAN single point with band energies, 2 runs (spin-polarised): 17 s (18 atoms, 75 k-points, bands at 1 k-point) and 8.3 min (108 atoms, 20 k-points, bands at 22 k-points, cell with vacuum) on 16 vCPUs (AMD EPYC).", "r²SCAN single point with band energies (18 atoms, 30 k-points, bands at 1 k-point, spin-polarised): 28 s on 4 vCPUs (AMD EPYC).", "r²SCAN single point with band energies (180 atoms, 30 k-points, bands at 14 k-points, spin-polarised, cell with vacuum): 30 min on 32 vCPUs (Intel Xeon).", "HSE06 single point with band energies (18 atoms, 30 k-points, bands at 2 k-points, spin-polarised): 58 s on 16 vCPUs (AMD EPYC).", "HSE06 single point, 2 runs (spin-polarised, cell with vacuum): 9.6 min (72 atoms, 6 k-points) and 19 min (108 atoms, 4 k-points) on 16 vCPUs.", "Together these used 75 vCPU-hours.", "These runs were for 4 cuts of its faces together."]}}